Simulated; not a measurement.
{"formula": "Sr2Ca2CuCo3O12", "space_group": "Pm", "property": "magnetic ground state among collinear orders", "method": {"name": "r²SCAN+U (U = 2.3 eV on Co)", "program": "dft", "known_error": "On oxides and halides with a U in our tests, it told rightly whether a magnet has a net moment or is an antiferromagnet in 158 of 184, missed measured ordered moments by 0.3 μB on average, and gave an order to 10 of 11 that really have none. Its competing phases and elements may have used any of our builds. Put on one zero, their energies agreed within 0.13 meV per atom in nine of ten, but about one magnetic run in fifty ended in another state."}, "notes": ["The moments are spins alone, and a site's is that within a sphere whose radius is about 0.4 of its atom's shortest bond.", "A label such as Co1 counts that element's sites, in the structure's order.", "The polarisation is averaged over about 0.1 eV.", "Moments that are too large can reverse the polarisation's sign, as they do in iron.", "r²SCAN binds monovalent Cu in oxides too weakly against divalent Cu and the metal, by about 0.1 eV for each Cu atom in our test against measurement. So it makes Cu₂O unstable against CuO and Cu, though the real one is stable."], "caution": "Some of these results are doubtful; see the notes after them.", "values": {"magnetic_order": "ferromagnetic", "kind_of_order_is_decided_in_this_method": true, "net_moment_μB_per_formula_unit": 7.66, "magnetisation_T": 0.41, "site_moments_μB": {"Cu": -0.21, "Co1": 2.41, "Co2": 2.25, "Co3": 2.18, "O3": -0.07, "O4": -0.12, "O7": -0.12, "O8": -0.06, "O9": 0.11, "O10": 0.11, "O11": 0.14, "O12": 0.09, "O13": -0.08, "O14": -0.08, "O15": 0.1, "O16": 0.15}, "spin_polarisation_at_fermi_level_percent": 18, "list_of_orders": [{"order": "parallel spins", "energy_meV_per_magnetic_atom": 0}, {"order": "spins opposed in none of the Co1–Co3 pairs at 3.73 Å, none of the Co2–Co3 pairs at 3.76 Å, all of the Co1–Co3 pairs at 3.78 Å and none of the Co2–Co3 pairs at 3.79 Å", "energy_meV_per_magnetic_atom": 11.6}, {"order": "spins opposed in all of the Co1–Co3 pairs at 3.73 Å, none of the Co2–Co3 pairs at 3.76 Å, none of the Co1–Co3 pairs at 3.78 Å and none of the Co2–Co3 pairs at 3.79 Å", "energy_meV_per_magnetic_atom": 15.8}, {"order": "spins opposed in all of the Co1–Co3 pairs at 3.73 Å, all of the Co2–Co3 pairs at 3.76 Å, all of the Co1–Co3 pairs at 3.78 Å and all of the Co2–Co3 pairs at 3.79 Å", "energy_meV_per_magnetic_atom": 210}]}, "structure": {"cell": {"a": 7.514, "b": 7.665, "c": 7.567, "beta": 89.89}, "sites": [["Sr", "1a", 0, 0, 0], ["Sr", "1a", -0.0052, 0, 0.5052], ["Sr", "1b", 0.013, 0.5, 0.4958], ["Sr", "1b", 0.5098, 0.5, 0.9872], ["Ca", "1a", 0.4926, 0, 0.5072], ["Ca", "1a", 0.4913, 0, 0.9974], ["Ca", "1b", 0.0195, 0.5, 0.9871], ["Ca", "1b", 0.51, 0.5, 0.481], ["Cu", "2c", 0.2557, 0.2502, 0.7456], ["Co", "2c", 0.2556, 0.2497, 0.2461], ["Co", "2c", 0.7509, 0.2507, 0.7462], ["Co", "2c", 0.7523, 0.2502, 0.2444], ["O", "1a", 0.2862, 0, 0.2597], ["O", "1a", 0.2495, 0, 0.731], ["O", "1a", 0.76, 0, 0.7823], ["O", "1a", 0.7292, 0, 0.2016], ["O", "1b", 0.2289, 0.5, 0.2284], ["O", "1b", 0.2609, 0.5, 0.759], ["O", "1b", 0.7618, 0.5, 0.2881], ["O", "1b", 0.728, 0.5, 0.7033], ["O", "2c", 0.2377, 0.2373, 0.0064], ["O", "2c", 0.2821, 0.2662, 0.4861], ["O", "2c", 0.5165, 0.2694, 0.2248], ["O", "2c", 0.5112, 0.2307, 0.7764], ["O", "2c", 0.7226, 0.2107, 0.4965], ["O", "2c", 0.784, 0.2945, -0.004], ["O", "2c", 0.9943, 0.2607, 0.7276], ["O", "2c", 0.9906, 0.2311, 0.2669]], "relaxed_in": "r²SCAN+U (U = 2.3 eV on Co)", "starting_structure": "a calculated one from the Materials Project"}, "ground_state": {"method": "r²SCAN+U", "program": "dft", "energy_above_hull_meV_per_atom": 118}, "notes_on_the_results": {"notes": ["By their coarse meshes of k-points, the list's energies can be several meV off.", "The crystal's relaxation moved far from the starting structure.", "The pairs that O bridges at over 140° are Co–O–Cu at 3.72 Å (163°) and 3.79 Å (166 to 170°), all opposed; Co–O–Co at 3.73 to 3.84 Å (155 to 167°), all parallel; and Cu–O–Cu at 3.83 Å (173 to 174°), all parallel.", "This is the lowest state found from 42 collinear starts. The list's distances and energies, per Co, are from rougher runs with fewer k-points, on the structure relaxed from parallel spins. With the two compared states relaxed and with the full k-points, the best other state lies 5.4 meV per Co higher. The list leaves out further states, from +21 up.", "The electrons with a U may settle in several states, and this is the lowest that a search found in this cell.", "The crystal comes out as a metal with its U, which suits insulators: a U favours moments, and an order of charges or orbitals that would open a gap can be missed."]}}